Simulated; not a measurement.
{"formula": "GdCuGe", "space_group": "P6_3/mmc", "property": "altermagnetism and spin splitting", "method": {"name": "r²SCAN", "program": "dft", "known_error": "Its classing of a given order agreed with a second analysis for all 137 antiferromagnets in our tests, so it is as sure as the calculated order and structure."}, "notes": ["The remaining notes are on the crystal's structure and ground state.", "r²SCAN can choose the wrong magnetic order in a metal."], "caution": "The crystal's structure or ground state is in some doubt; see the notes after the results.", "values": {"is_altermagnet": false, "largest_spin_moment_within_a_sphere_μB": 7.09, "best_other_order_less_best_altermagnet_meV_per_magnetic_atom": -4.8}, "structure": {"cell": {"a": 4.205, "c": 7.67}, "sites": [["Gd", "2a", 0, 0, 0], ["Cu", "2c", "1/3", "2/3", 0.25], ["Ge", "2d", "1/3", "2/3", 0.75]], "relaxed_in": "r²SCAN", "starting_structure": "a calculated one from the Open Quantum Materials Database"}, "ground_state": {"method": "r²SCAN", "program": "dft", "energy_above_hull_meV_per_atom": 0, "magnetic_order": "antiferromagnetic", "kind_of_order_is_decided_in_this_method": false}, "notes_on_the_results": {"notes": ["In the calculated order, spins are opposed in half of the Gd–Gd pairs at 3.83 Å and in none at 4.20 Å. The real crystal's pattern can be another.", "It isn't an altermagnet, since a translation takes one spin's atoms to the other's, which makes the two spins' bands the same at every k-point. Of the orders that were searched, the best altermagnet lies 4.8 meV per Gd higher. That compares the best order of each sort on the structure and k-points of the search's rougher runs, and so leaves out what each gains by relaxing.", "The remaining notes are on the crystal's structure and ground state.", "The magnetic order is undecided, since the lowest states are too close to rank with confidence."]}}